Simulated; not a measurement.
{"formula": "SrRh2Ir", "space_group": "R-3m", "property": "Bader charges", "method": {"name": "r²SCAN, with Bader's analysis of the density", "program": "our DFT code", "known_error": "In our tests on over 100 crystals, our DFT code's and VASP's mean charges of an element differed by 0.01 e in the median, and by about 0.3 e at most, in perchlorates, where our DFT code's match a calculation with all the electrons."}, "notes": ["Sites are numbered by element in the order of the structure's list, and are given only where an element's atoms differ by 0.05 e or more.", "A Bader charge is not an oxidation state: in a salt it's usually smaller, and in an alloy it also counts how the atoms share the space.", "Our own script averages the atoms' charges, and gives any maximum of the density on a bond between two like atoms of a non-metal or metalloid to those atoms.", "Electrons between the atoms, as in an electride, count as an atom's unless the density has a maximum there.", "The values leave out spin–orbit coupling."], "caution": "The crystal's structure or ground state is in some doubt; see the notes after the results.", "values": {"mean_charges_e": {"Sr": 1.34, "Rh": -0.4, "Ir": -0.53}, "charges_of_unlike_sites_e": {"Sr1": 1.38, "Sr2": 1.32, "Ir1": -0.9, "Ir2": -0.35}, "mean_basin_volumes_Å3": {"Sr": 16.7, "Rh": 18.8, "Ir": 19.9}}, "structure": {"cell": {"a": 5.45, "c": 25.918}, "sites": [["Sr", "3a", 0, 0, 0], ["Sr", "6c", 0, 0, 0.1408], ["Rh", "18h", 0.1598, 0.8402, 0.4125], ["Ir", "3b", 0, 0, 0.5], ["Ir", "6c", 0, 0, 0.329]], "relaxed_in": "r²SCAN", "starting_structure": "a calculated one from the Alexandria database"}, "ground_state": {"method": "r²SCAN", "program": "our DFT code", "energy_above_hull_meV_per_atom": 89, "magnetic_order": "ferromagnetic", "kind_of_order_is_decided_in_this_method": false}, "notes_on_the_results": {"notes": ["The remaining notes are on the crystal's structure and ground state.", "The magnetic order is undecided, since the lowest states are too close to rank with confidence. DFT often gives a metal weak moments that the real one lacks, so this one's may not be real.", "The moments vanish in a run with spin–orbit coupling, so the magnetic order that is given may exist only without it."]}, "run_times": {"this_property": ["Our DFT code, r²SCAN single point with Bader charges (24 atoms, 256 k-points, spin-polarised): 7.5 min on 16 vCPUs (Intel Xeon)."]}}